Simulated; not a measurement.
{"material": "V(110) on K-ended KMgF₃(001) (cubic perovskite structure)", "family": "metal films on oxides and halides", "design": {"metal": "V(110)", "substrate": "KMgF3(001):K"}, "interface": "V(110) on K-ended KMgF₃(001) (cubic perovskite structure)", "metal_structure": "bcc", "model": "A clean film on a clean face, at 0 K. It is strained to a common cell with at least six of its atoms to a layer, and never to a smaller one or a multiple of that, even where the two lattices match, so it usually meets the face at many different sites. The work of adhesion is the work to part them, or twice the metal's surface energy if that is less. The contact angle follows from it by the Young–Dupré equation.", "method": "r²SCAN+rVV10 with PAW at 450 eV, in the DFT code. The learned potential PET-MAD searched for the face's reconstruction and the film's placing, and DFT relaxed the lowest that it found, with the ceramic's lower half held and the film's outer layers rigid. There is no dipole correction. Each material's crystal and surface energy, and an insulator's band edges, were calculated once beforehand, and aren't among this design's timed runs.", "check_against_measurements": {"summary": "The work of adhesion was compared with published wetting, mostly read at second hand (Harding 1970, Ogino 1973, Li 1992, Gladkikh 2015, and others). Nearly all is of liquid drops, whose works were divided by 0.78, the median ratio of the liquids' measured tensions to the calculated surface energies. On 46 pairs, changes were 0.73 J/m² off, against 0.84 for predicting none, but changes of substrate alone were no better than predicting none, and Fe, Co and Ni on silica came out about 1 J/m² too low. So the least change is supported only for a change of metal. A single contact angle, fitted to all pairs, does better, at 0.60. Pairs that reacted in the laboratory were left out, though some are allowed here, such as Ti on MgO. The angle was not scored, and the height and the barrier are unchecked. Three pairs that were found later, on Y₂O₃ and BaTiO₃, were missed by 0.4 to 0.6 J/m², and leave those figures nearly as they are. Only 16 of the listed crystals were compared, so the rest are unchecked, as are films of Sb, Bi and compounds.", "properties": {"work of adhesion": {"bar": "missed, with an error in a change of 0.73 J/m² where at most 0.45 was allowed, and 73% of signs right where 80% were needed", "least_change_taken_as_resolved": "0.8 J/m²"}}, "failed": {"a work of adhesion's change between two substrates": "an error in a change of 0.68 J/m², against a bar of 0.45 and 0.60 for predicting no change"}}, "known_limit": "The work to part is the strained film's, while the metal's surface energy is the unstrained one. The contact angle, the cap on the work of adhesion and any interface energy therefore mix the two, and may be biased where the strain changes the film's area by over 5%, as it does in this cell. The size of that bias wasn't calculated.", "warnings": ["This face's ending names its highest atoms, or an ionic crystal's highest cation, which needn't make up its whole outer plane."], "caution": "Some of these results are doubtful; see the notes after them.", "work_of_adhesion_J_per_m2": 0.39, "work_to_part_J_per_m2": 0.39, "work_to_part_before_sides_relax_J_per_m2": 0.98, "work_to_part_by_PET_MAD_J_per_m2": 0.27, "given_back_as_sides_relax_J_per_m2": {"film": 0.37, "ceramic": 0.23}, "contact_angle_degrees": 150, "metal_surface_energy_J_per_m2": 2.92, "ceramic_surface_energy_mean_of_both_faces_J_per_m2": 0.71, "first_layer_above_highest_ceramic_atom_angstrom": 2.57, "first_layer_to_nearest_ceramic_atom": {"V–K": {"least_angstrom": 3.18, "mean_angstrom": 3.48, "film_atoms": 8, "film_atoms_near_the_least": 6, "near_means_within_angstrom": 0.35}, "V–F": {"least_angstrom": 2.14, "mean_angstrom": 3.24, "film_atoms": 8, "film_atoms_near_the_least": 2, "near_means_within_angstrom": 0.35}, "V–Mg": {"least_angstrom": 4.39, "mean_angstrom": 5.12, "film_atoms": 8, "film_atoms_near_the_least": 2, "near_means_within_angstrom": 0.35}}, "in_the_top_angstrom_of_a_cell_of_the_bare_face": "1 F and 1 K", "area_angstrom2": 47.1, "film_principal_strains": [-0.0014, -0.0585], "angle_as_laid_between_film_shortest_in_plane_bond_and_face_shortest_repeat_degrees": 11.3, "k_mesh": [5, 3, 1], "electron_barrier_with_HSE06_edges_eV": 3.1, "ceramic_HSE06_gap_on_its_mesh_eV": 9.72, "barrier_range_over_the_middle_atoms_eV": 0.22, "barrier_definition": "The bulk's HSE06 conduction edge, lined up on the electrostatic potential at the slab's middle atoms, less the slab's r²SCAN+rVV10 Fermi level. The range is the span of those atoms' line-ups. That span is between single sites of a thin, relaxed slab, and isn't the mean's error. In 173 test designs the innermost atoms alone moved the mean by at most about 0.25 eV.", "bulk_HSE06_and_r2SCAN_edges_seconds_on_16_CPUs": 21, "crystals": ["KMgF₃ is indexed in Pm-3m, with a = 3.962 Å, as DFT relaxed it. It started from the Crystallography Open Database's entry 9006966, which PET-MAD relaxed first."], "structure_relaxed_by_PET_MAD": {"cell_angstrom": [[3.962, 3.962, 0.0], [-7.924, 3.962, 0.0], [0.0, 0.0, 30.547]], "elements": ["K", "K", "K", "F", "F", "F", "Mg", "Mg", "Mg", "F", "F", "F", "F", "F", "F", "K", "K", "K", "F", "F", "F", "Mg", "Mg", "Mg", "F", "F", "F", "F", "F", "F", "K", "K", "K", "F", "F", "F", "Mg", "Mg", "Mg", "F", "F", "F", "F", "F", "F", "V", "V", "V", "V", "V", "V", "V", "V", "V", "V", "V", "V", "V", "V", "V", "V", "V", "V", "V", "V", "V", "V", "V", "V", "V", "V", "V", "V", "V", "V", "V", "V"], "positions_angstrom": [[-4.085, 4.091, 15.588], [-7.92, 3.951, 15.35], [0.147, 3.822, 15.587], [-1.704, 1.709, 16.161], [-2.228, 6.198, 16.146], [1.995, 1.982, 15.38], [-1.994, 1.999, 13.492], [-1.954, 5.923, 13.496], [-5.938, 5.94, 13.491], [-3.953, 1.978, 13.803], [-3.91, 5.92, 13.501], [-0.04, 1.997, 13.512], [-1.974, 3.96, 13.803], [-5.917, 3.914, 13.511], [1.967, 4.005, 13.503], [-3.976, 3.977, 11.443], [0.003, -0.002, 11.461], [0.019, 3.943, 11.444], [-2.045, 2.049, 11.556], [-1.907, 5.874, 11.558], [1.979, 1.976, 11.538], [-1.981, 1.981, 9.528], [-1.981, 5.943, 9.528], [1.981, 1.981, 9.528], [-3.962, 1.981, 9.528], [-3.962, 5.943, 9.528], [0.0, 1.981, 9.528], [-1.981, 3.962, 9.528], [-5.943, 3.962, 9.528], [1.981, 3.962, 9.528], [-3.962, 3.962, 7.5], [0.0, 0.0, 7.5], [0.0, 3.962, 7.5], [-1.981, 1.981, 7.549], [-1.981, 5.943, 7.549], [-5.943, 5.943, 7.549], [-1.981, 1.981, 5.614], [-1.981, 5.943, 5.614], [-5.943, 5.943, 5.614], [-3.962, 1.981, 5.5], [-3.962, 5.943, 5.5], [0.0, 1.981, 5.5], [-1.981, 3.962, 5.5], [-5.943, 3.962, 5.5], [1.981, 3.962, 5.5], [-4.428, 4.437, 18.757], [-1.954, 3.936, 18.728], [-2.395, 6.361, 18.13], [1.027, 0.976, 18.629], [0.529, 3.442, 18.761], [-3.942, 1.96, 18.729], [2.992, 2.939, 18.628], [-1.525, 1.529, 18.14], [-5.443, 3.442, 20.701], [-2.954, 2.957, 20.753], [-3.44, 5.444, 20.701], [0.025, -0.023, 20.642], [-0.472, 2.433, 20.7], [-0.958, 4.922, 20.755], [2.008, 1.959, 20.752], [1.53, 4.437, 20.701], [-4.435, 4.435, 22.943], [-1.959, 3.94, 22.943], [-2.454, 6.416, 22.943], [1.013, 0.968, 22.943], [0.517, 3.445, 22.943], [-3.94, 1.959, 22.943], [2.994, 2.949, 22.943], [-1.464, 1.464, 22.943], [-5.426, 3.445, 25.047], [-2.949, 2.949, 25.047], [-3.445, 5.426, 25.047], [0.022, -0.022, 25.047], [-0.473, 2.454, 25.047], [-0.968, 4.93, 25.047], [2.003, 1.959, 25.047], [1.508, 4.435, 25.047]]}, "structure_relaxed_by_DFT": {"cell_angstrom": [[3.962, 3.962, 0.0], [-7.924, 3.962, 0.0], [0.0, 0.0, 30.547]], "elements": ["K", "K", "K", "F", "F", "F", "Mg", "Mg", "Mg", "F", "F", "F", "F", "F", "F", "K", "K", "K", "F", "F", "F", "Mg", "Mg", "Mg", "F", "F", "F", "F", "F", "F", "K", "K", "K", "F", "F", "F", "Mg", "Mg", "Mg", "F", "F", "F", "F", "F", "F", "V", "V", "V", "V", "V", "V", "V", "V", "V", "V", "V", "V", "V", "V", "V", "V", "V", "V", "V", "V", "V", "V", "V", "V", "V", "V", "V", "V", "V", "V", "V", "V"], "positions_angstrom": [[-4.077, 4.078, 15.397], [-7.917, 3.957, 15.247], [0.122, 3.842, 15.397], [-1.77, 1.774, 15.784], [-2.175, 6.141, 15.783], [1.984, 1.976, 15.31], [-1.98, 1.982, 13.555], [-1.973, 5.937, 13.553], [-5.939, 5.941, 13.427], [-3.957, 1.979, 13.677], [-3.93, 5.931, 13.415], [-0.024, 1.988, 13.415], [-1.976, 3.96, 13.676], [-5.929, 3.931, 13.414], [1.976, 3.988, 13.416], [-3.954, 3.955, 11.484], [0.002, -0.002, 11.469], [-0.004, 3.967, 11.485], [-2.036, 2.037, 11.54], [-1.922, 5.884, 11.537], [1.983, 1.98, 11.482], [-1.981, 1.981, 9.528], [-1.981, 5.943, 9.528], [1.981, 1.981, 9.528], [-3.962, 1.981, 9.528], [-3.962, 5.943, 9.528], [0.0, 1.981, 9.528], [-1.981, 3.962, 9.528], [-5.943, 3.962, 9.528], [1.981, 3.962, 9.528], [-3.962, 3.962, 7.5], [0.0, 0.0, 7.5], [0.0, 3.962, 7.5], [-1.981, 1.981, 7.549], [-1.981, 5.943, 7.549], [-5.943, 5.943, 7.549], [-1.981, 1.981, 5.614], [-1.981, 5.943, 5.614], [-5.943, 5.943, 5.614], [-3.962, 1.981, 5.5], [-3.962, 5.943, 5.5], [0.0, 1.981, 5.5], [-1.981, 3.962, 5.5], [-5.943, 3.962, 5.5], [1.981, 3.962, 5.5], [-4.44, 4.442, 18.538], [-1.968, 3.951, 18.486], [-2.356, 6.321, 17.916], [0.996, 0.963, 18.476], [0.506, 3.459, 18.536], [-3.949, 1.969, 18.484], [2.997, 2.977, 18.478], [-1.584, 1.586, 17.911], [-5.423, 3.457, 20.506], [-2.96, 2.963, 20.585], [-3.453, 5.426, 20.507], [0.017, -0.012, 20.539], [-0.478, 2.473, 20.506], [-0.971, 4.935, 20.584], [1.997, 1.969, 20.58], [1.492, 4.442, 20.506], [-4.44, 4.444, 22.708], [-1.964, 3.949, 22.708], [-2.459, 6.426, 22.708], [1.008, 0.978, 22.708], [0.512, 3.454, 22.708], [-3.945, 1.968, 22.708], [2.989, 2.959, 22.708], [-1.469, 1.473, 22.708], [-5.431, 3.454, 24.812], [-2.954, 2.959, 24.812], [-3.45, 5.435, 24.812], [0.017, -0.013, 24.812], [-0.478, 2.463, 24.812], [-0.974, 4.94, 24.812], [1.998, 1.968, 24.812], [1.503, 4.444, 24.812]]}, "notes_on_the_results": {"warnings": ["The ceramic's top, from which the height is taken, is at its highest F, and 0.31 Å above the bare face's. Of the atoms in its outer 1 Å, 2 of 3 F have risen by 0.31 Å, 1 of 3 F has sunk by 0.16 Å and 1 of 3 K has sunk by 0.16 Å. The rest have kept their heights within 0.1 Å."]}, "run_times": ["search of a film's placings with PET-MAD (77 atoms): 48 s on 16 vCPUs (AMD EPYC).", "r²SCAN+rVV10 relaxation of a slab, 5 runs (32 to 77 atoms): 25 to 349 s each on 16 vCPUs (AMD EPYC, Intel Xeon).", "r²SCAN+rVV10 levels of a slab (77 atoms): 168 s on 16 vCPUs (Intel Xeon)."]}